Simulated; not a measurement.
{"formula": "Y3Pd4Sn", "space_group": "Pm", "property": "orbital make-up of the electronic states", "method": {"name": "r²SCAN, with Löwdin's projections of the states", "program": "our DFT code", "known_error": "In our tests on 61 crystals, our DFT code and VASP agreed within 0.05 eV on a centre and 1 point on a share nine times in ten, but another choice of orbitals often changes a share by 10 to 60% of itself, and typically moves a centre by 0.1 eV, or by 0.3 for an early metal's d and 0.7 for a metal's p."}, "notes": ["Our DFT code projects the states on free atoms' orbitals, made orthogonal by Löwdin's method, and our own script averages over energy, so counts and shares are approximate.", "A shell's centre is the mean energy of the middle 80% of its filled states, over all its element's atoms, and its marks are the means around their 10% and 90% points. Its count includes its share of the bonds, so a formally empty shell has one too.", "Energies are from the Fermi level, and states are counted down to −12 eV, or −17 for Y 4d, Sn 5s and Sn 5p. A shell may have gaps between its marks, so its centre is a mean and needn't be a level. Weight in a distant band can pull a mark far out, and the centre too.", "Densities of states are of both spins, and are converged to about 5%, except beside narrow peaks and in dips. Those at the Fermi level are averaged over about 0.1 eV, so beside a steep edge they take in its tail.", "The rest of the states lies in shells that aren't named, such as most elements' outer s, or in no orbital, as between the atoms. Most metals' empty p shells aren't projected on, so their neighbours' counts and shares take in part of that weight.", "The d shell of Y is wide enough to take in part of the neighbours' states, so its weight in the filled states and at the Fermi level can be too high.", "These states are calculated without spin–orbit coupling, which would split Sn 5p."], "values": {"filled_shells": {"Y 4d": {"electrons_per_atom": 1.9, "centre_eV": -2.42, "lower_mark_eV": -4.6, "upper_mark_eV": -0.3}, "Pd 4d": {"electrons_per_atom": 9.3, "centre_eV": -3.4, "lower_mark_eV": -4.4, "upper_mark_eV": -2.3}, "Sn 5s": {"electrons_per_atom": 1.4, "centre_eV": -7.79, "lower_mark_eV": -8.8, "upper_mark_eV": -2.2}, "Sn 5p": {"electrons_per_atom": 2.9, "centre_eV": -3.05, "lower_mark_eV": -5.1, "upper_mark_eV": -0.5}}, "states_at_the_fermi_level_per_eV_per_atom": 0.52, "mean_states_per_eV_per_atom_in_ranges_from_the_fermi_level": {"−1.5 to 0 eV": 0.48, "−0.3 to 0 eV": 0.5, "0 to 0.3 eV": 0.54, "0 to 1.5 eV": 0.6}, "shares_at_the_fermi_level_percent": {"Y 4d": 52, "Pd 4d": 14, "Sn 5p": 12, "Sn 5s": 1, "the rest": 21}, "states_at_the_fermi_level_per_eV_per_atom_of_its_element": {"Y 4d": 0.73, "Pd 4d": 0.14, "Sn 5s": 0.05, "Sn 5p": 0.51}}, "structure": {"cell": {"a": 5.441, "b": 4.528, "c": 6.857, "beta": 90.93}, "sites": [["Y", "1a", 0, 0, 0], ["Y", "1a", 0.2121, 0, 0.4966], ["Y", "1b", 0.5049, 0.5, 0.866], ["Pd", "1a", 0.5217, 0, 0.1591], ["Pd", "1a", 0.7061, 0, 0.6182], ["Pd", "1b", 0.005, 0.5, 0.7106], ["Pd", "1b", 0.2096, 0.5, 0.227], ["Sn", "1b", 0.7208, 0.5, 0.352]], "relaxed_in": "r²SCAN", "starting_structure": "a calculated one from the Open Quantum Materials Database"}, "ground_state": {"method": "r²SCAN", "program": "our DFT code", "energy_above_hull_meV_per_atom": 86, "magnetic_order": "none"}, "notes_on_the_results": {"notes": ["Within 1.5 eV of the Fermi level the density of states, per eV and atom and averaged over about 0.1 eV, is highest (0.93) at +1.15 eV. Within 1.5 eV of the Fermi level it is lowest (0.34) at −0.95 eV."]}, "run_times": {"this_property": ["Our DFT code, r²SCAN single point with density of states (8 atoms, 280 k-points, 1,800-point k-mesh for the density of states): 76 s on 16 vCPUs (AMD EPYC)."]}}